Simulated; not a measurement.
{"formula": "BaInSn", "space_group": "P6_3/mmc", "property": "Mössbauer parameters", "of": {"nucleus": "119Sn"}, "method": {"name": "r²SCAN", "program": "dft", "known_error": "In our tests its isomer shifts missed 27 measured ones by 0.12 mm/s on average, and its splittings were typically a quarter off, and too large for tin(II)."}, "notes": ["The parameters are for atoms at rest. Velocities are for the γ ray of 23.87 keV. The splitting has the sign of eQVzz, for the excited level's tabulated quadrupole moment Q of −132 mb (Stone, IAEA, INDC(NDS)-0833, 2021).", "The isomer shift is against CaSnO₃ or SnO₂, from the density at the nucleus by a straight line that is fitted to the measured shifts of 27 sites. How well it ranks similar crystals hasn't been tested.", "Spin–orbit coupling is left out, which can move the gradients at and beside In and Sn. In our tests it moved some heavy elements' by next to nothing, and Bi's in Bi₂Se₃ by over half."], "structure": {"cell": {"a": 4.917, "c": 20.05}, "sites": [["Ba", "2a", 0, 0, 0], ["Ba", "2b", 0, 0, 0.25], ["In", "4f", "1/3", "2/3", 0.1535], ["Sn", "4f", "1/3", "2/3", 0.6124]], "relaxed_in": "r²SCAN", "starting_structure": "a calculated one from the Open Quantum Materials Database"}, "values": {"sites": {"Sn": {"isomer_shift_mm_per_s": 2.04, "quadrupole_splitting_mm_per_s": 0.76, "Vzz_1e21_V_per_m2": -9.15, "asymmetry": 0, "Vzz_axis": "along c"}}}, "ground_state": {"method": "r²SCAN", "program": "dft", "energy_above_hull_meV_per_atom": 0, "magnetic_order": "none"}, "notes_on_the_results": {"notes": ["By Löwdin's projections, Sn's valence shell holds 1.34 s and 2.88 p electrons, of which the p orbital along the axis of Vzz holds 1.07 electrons, and the two across it 0.90 each on average. These counts move charge from anions to cations, so they compare only between sites with like neighbours, and to about 0.03 electron. In our tests an imbalance of under 0.2 electron followed the gradient poorly. In a few test crystals an s electron was worth about +3.6 mm/s of shift, and a p electron −0.4."]}, "run_times": {"this_property": ["r²SCAN single point with electric field gradients (12 atoms, 676 k-points): 13 s on 16 vCPUs (AMD EPYC).", "r²SCAN single point with electric field gradients (12 atoms, 300 k-points): 18 s on 4 vCPUs (AMD EPYC).", "r²SCAN single point (12 atoms, 300 k-points): 29 s on 4 vCPUs (AMD EPYC).", "Together these used 6.6 vCPU-minutes."]}}